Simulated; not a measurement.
{"formula": "Ag6AuIn", "space_group": "P4/mmm", "property": "Bader charges", "method": {"name": "r²SCAN, with Bader's analysis of the density", "program": "our DFT code", "known_error": "In our tests on over 100 crystals, our DFT code's and VASP's mean charges of an element differed by 0.01 e in the median, and by about 0.3 e at most, in perchlorates, where our DFT code's match a calculation with all the electrons."}, "notes": ["Sites are numbered by element in the order of the structure's list, and are given only where an element's atoms differ by 0.05 e or more.", "A Bader charge is not an oxidation state: in a salt it's usually smaller, and in an alloy it also counts how the atoms share the space.", "Our own script averages the atoms' charges, and gives any maximum of the density on a bond between two like atoms of a non-metal or metalloid to those atoms.", "Electrons between the atoms, as in an electride, count as an atom's unless the density has a maximum there.", "The values leave out spin–orbit coupling."], "structure": {"cell": {"a": 4.153, "c": 8.273}, "sites": [["Ag", "1a", 0, 0, 0], ["Ag", "1b", 0, 0, 0.5], ["Ag", "4i", 0, 0.5, 0.2456], ["Au", "1c", 0.5, 0.5, 0], ["In", "1d", 0.5, 0.5, 0.5]], "relaxed_in": "r²SCAN", "starting_structure": "a calculated one from the Alexandria database"}, "values": {"mean_charges_e": {"Ag": -0.01, "Au": -0.38, "In": 0.46}, "charges_of_unlike_sites_e": {"Ag1": 0.1, "Ag2": -0.14, "Ag3": -0.01}, "mean_basin_volumes_Å3": {"Ag": 17.4, "Au": 20.2, "In": 18.1}}, "ground_state": {"method": "r²SCAN", "program": "our DFT code", "energy_above_hull_meV_per_atom": 24, "magnetic_order": "none"}, "run_times": {"this_property": ["Our DFT code, r²SCAN single point with Bader charges (8 atoms, 576 k-points): 11 s on 4 vCPUs (AMD EPYC)."]}}